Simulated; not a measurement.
{"title": "I* + H* → HI(g), at two top atoms that face each other across a trough (Ge–I and Ge–H) on otherwise H-covered Ge(110)", "sort": "recombinative desorption", "process": "epitaxy on Ge from the vapour, or its doping, pretreatment or contamination", "equation": "I* + H* → HI(g)", "surface": "H-covered Ge(110): unreconstructed. Each dangling bond bears H, except at the reacting site. The site is two top atoms that face each other across a trough (Ge and Ge), of which the first bears I and the second H. In the equation, * marks a group on the surface.", "series": [{"series": "recombinative desorption, as the reaction changes (crystal: Ge; face: (110); cover of the other sites: H; site: two top atoms that face each other across a trough)", "what_changes": "the reaction", "here": "I* + H* → HI(g), at two top atoms that face each other across a trough (Ge–I and Ge–H)"}, {"series": "recombinative desorption, as the crystal changes (reaction: I* + H* → HI(g); face: (110); cover of the other sites: H; site: two top atoms that face each other across a trough)", "what_changes": "the crystal", "here": "Ge, at two top atoms that face each other across a trough (Ge–I and Ge–H)"}, {"series": "recombinative desorption, as the site changes (reaction: I* + H* → HI(g); crystal: Ge; face: (110); cover of the other sites: H)", "what_changes": "the site", "here": "at two top atoms that face each other across a trough (Ge–I and Ge–H)"}, {"series": "recombinative desorption, as the site's atoms change (reaction: I* + H* → HI(g); crystal: Ge; face: (110); cover of the other sites: H; site: two top atoms that face each other across a trough)", "what_changes": "the site's atoms", "here": "at two top atoms that face each other across a trough (Ge–I and Ge–H)"}], "method": {"slab": "The slab has 5 atomic layers, and was built at the bulk's r²SCAN+rVV10 lattice constants. Its lowest layer is held, as is the underside's ending of H. The top's reconstruction and cover were chosen, and weren't tested against others. For this record DFT relaxed all but the 24 held atoms of the slab's 84 (Ge₆₀H₂₃I), in a periodic cell of 12.00 by 11.31 Å at 90° (1.36 nm²) that is 25 Å high.", "dft": "Plane-wave PAW DFT in our DFT code, with a cutoff of 510 eV (around which the plane waves fade out), a 2×2 mesh of k-points shifted from Γ by 0.5 and 0.5 of a step, Gaussian smearing of 0.02 eV and a dipole correction. Each gas is one molecule in a box, at the same cutoff. Structures were converged on r²SCAN+rVV10's own forces, to 0.03 eV/Å unless a doubt says otherwise, by our optimiser, in which a learned potential only chooses the next point. Each energy is then a single point with a search for lower electronic states, magnetic ones included. The values in HSE06-D3(BJ), rev-vdW-DF2 and RPBE are such single points on r²SCAN+rVV10's structures, and not those methods' own minima or saddles. RPBE has no dispersion term, so can put a state that dispersion binds, as it does a large adsorbed molecule, far too high.", "search": "Paths were searched with the potential PET-MAD (PET-MAD-S 1.6, learned from r²SCAN without spin), with D3(BJ) added. From 1 choice of reacting atoms it relaxed 80 poses with the bonds half made, tried to climb from 1 of them to saddles, and drove the bonds from 10 other starts, and found 9 paths, repeats included. One of the lowest paths was then tried in DFT. A lower path, or another reaction altogether, may exist.", "zero_point_terms": "They are harmonic, from the vibrations of 14 atoms at and around the reacting bonds, with all the others held. Each is for r²SCAN+rVV10's own states, and needn't suit a method whose value is between others."}, "known_errors": ["This sort of step missed our check against measurements. Against 6 measured barriers to the desorption of H₂ from Si, Ge and diamond, and of HCl and HBr from Ge, with zero-point terms added and the lowest of our mechanisms for each, r²SCAN+rVV10 was off by 0.33 eV on average (15% of their mean size), and too high in 4. On the same structures the error was 0.34 eV (15%) in HSE06-D3(BJ), 0.43 eV (19%) in rev-vdW-DF2, 0.49 eV (21%) in RPBE. Of 8 differences over 0.3 eV between those cases, r²SCAN+rVV10 had the right sign in 8, and was off by 0.63 eV (39%) on average. Most of the references rest on desorption peaks with an assumed prefactor, and are uncertain by about 15%. The largest misses, on diamond, are each for one mechanism. ", "In 94 random steps of this kind, a second search with two to four times the tries found a path more than 0.1 eV lower, or one with no barrier, in 6, where barriers averaged 1.0 eV. Six slower ones hadn't ended, and neither search can find a mechanism that wasn't among its routes.", "On our structures, mostly of non-metals, VASP's single points repeated 133 of r²SCAN+rVV10's barriers to 0.008 eV on average (1% of their mean size), and 159 reaction energies to 0.012 eV (1%). A finer k-mesh moved such values by under 0.01 eV on average (under 1%), and by 0.17 eV at most.", "Energies are electronic ones, extrapolated to no smearing, with no zero-point, thermal or entropy terms and no spin–orbit coupling. They hold for this slab and coverage, and the slab's size wasn't varied for this case."], "reacting_bonds": {"site_and_mechanism": "the two groups join and leave", "bonds_to_form": ["I83–H84"], "bonds_to_break": ["Ge10–H84"], "bonds_free_to_break_or_stay": ["Ge8–I83"]}, "outcome": "No saddle was found. The atoms were dragged into the product's bonding, and fell out of it when they were let go. So as far as it was followed, the step needs only the rise to the products apart. The rest of the way to the gas wasn't calculated.", "values": [{"quantity": "rise with no saddle", "definition": "The energy of the products apart less that of the surface before the step. r²SCAN+rVV10 found no saddle on the way. The other methods didn't test for one.", "eV": {"r²SCAN+rVV10": 2.66, "HSE06-D3(BJ)": 2.85, "rev-vdW-DF2": 2.41, "RPBE": 1.92}, "agreement": "The slab's 3 methods with dispersion span 0.44 eV, or 17% of r²SCAN+rVV10's value.", "zero_point_term_to_add_eV": {"r²SCAN+rVV10": -0.09}}, {"quantity": "reaction energy", "definition": "The energy of the products apart less that of the surface before the step. It's negative where the step releases energy. The surface after is the lowest of 3 relaxed forms.", "eV": {"r²SCAN+rVV10": 2.66, "HSE06-D3(BJ)": 2.85, "rev-vdW-DF2": 2.41, "RPBE": 1.92}, "agreement": "The slab's 3 methods with dispersion agree on the sign, and span 0.44 eV, or 17% of r²SCAN+rVV10's value. RPBE, without dispersion, has the same sign as r²SCAN+rVV10.", "zero_point_term_to_add_eV": {"r²SCAN+rVV10": -0.09}}], "states": {"about": "All of these are r²SCAN+rVV10's, unless a key names another method. An atom's number is its place in the cell, and a bonded neighbour is any atom within about 1.3 times the sum of the covalent radii, which at a saddle can be a mere contact. Energies count from the surface before the step, with any arriving gas far away. Stiff vibrations are the harmonic ones above 1300 cm⁻¹, of the atoms around the reacting bonds alone. Bader's charges are left out where their basins were doubtful, and on a slab with covalent bonds between like atoms, where their signs can mislead. Löwdin's are on another scale, and are too positive by the electrons that their orbitals miss, as their mean shows. Atoms' moments are Hirshfeld's. A slab's gap and edges are those of the whole thin slab at its k-points, surface states and underside included, so they aren't the material's own. Those points omit Γ, so they can overstate even the slab's gap, and serve only to compare states. Where a molecule has no bound empty level, its LUMO is a state of its box. The dipole is the whole cell's, and is positive where its positive end is on top.", "in_order": [{"state": "the surface before the step", "is": "a minimum", "energy_eV": 0.0, "lengths_Å": {"I83–H84": 3.2, "Ge10–H84": 1.53, "Ge8–I83": 2.57}, "stiff_vibrations_per_cm": [2042, 2042, 2050, 2055, 2075], "bonded_neighbours_Å": {"Ge8": "Ge5 2.43, Ge4 2.43, Ge20 2.45, I83 2.57", "Ge10": "H84 1.53, Ge1 2.43, Ge2 2.43, Ge22 2.44", "I83": "Ge8 2.57", "H84": "Ge10 1.53"}, "loewdin_charges_e": {"Ge8": 0.14, "Ge10": 0.1, "I83": -0.14, "H84": -0.01, "mean of all atoms": 0.03}, "gap_eV": {"r²SCAN+rVV10": 2.06, "HSE06-D3(BJ)": 2.43}, "band_edges_from_the_vacuum_eV": {"r²SCAN+rVV10": {"highest_filled": -5.19, "lowest_empty": -3.13}, "HSE06-D3(BJ)": {"highest_filled": -5.36, "lowest_empty": -2.93}}, "dipole_e_Å": -0.17}, {"state": "the path's start", "is": "a minimum", "energy_eV": 0.0, "lengths_Å": {"I83–H84": 3.2, "Ge10–H84": 1.53, "Ge8–I83": 2.57}}, {"state": "the path's end", "is": "no minimum, but the point to which the atoms were dragged", "energy_eV": 2.49, "lengths_Å": {"I83–H84": 1.62, "Ge10–H84": 3.6, "Ge8–I83": 4.24}}, {"state": "the surface after the step", "is": "a minimum", "stiff_vibrations_per_cm": [2036, 2037, 2042, 2048], "bonded_neighbours_Å": {"Ge8": "Ge4 2.43, Ge20 2.43, Ge5 2.44", "Ge10": "Ge2 2.43, Ge22 2.44, Ge1 2.44"}, "loewdin_charges_e": {"Ge8": 0.01, "Ge10": 0.01, "mean of all atoms": 0.03}, "moments_muB": {"cell": 0.0, "Ge8": 0.51, "Ge10": -0.5}, "gap_eV": {"r²SCAN+rVV10": 0.81, "HSE06-D3(BJ)": 1.14}, "band_edges_from_the_vacuum_eV": {"r²SCAN+rVV10": {"highest_filled": -4.9, "lowest_empty": -4.1}, "HSE06-D3(BJ)": {"highest_filled": -5.05, "lowest_empty": -3.91}}, "dipole_e_Å": -0.05}, {"state": "the leaving gas", "is": "a molecule of HI", "lengths_Å": {"I83–H84": 1.61}, "stiff_vibrations_per_cm": [2320], "bonded_neighbours_Å": {"I83": "H84 1.61", "H84": "I83 1.61"}, "loewdin_charges_e": {"I83": -0.04, "H84": 0.11, "mean of all atoms": 0.04}, "homo_lumo_gap_eV": {"r²SCAN+rVV10": 5.62, "HSE06-D3(BJ)": 6.19}}]}, "structures": {"about": "Positions in Å of the reacting groups and the atoms that hold them, with the vacuum along +z. The slab is periodic in its plane, so two bonded atoms may be printed a cell apart. The minima and saddles are r²SCAN+rVV10's.", "the path's start": "Ge1 -0.01 11.33 15.18; Ge2 4.00 11.30 15.21; Ge4 1.97 4.22 15.18; Ge5 6.03 4.22 15.18; Ge8 4.00 5.56 15.15; Ge10 1.98 9.94 15.21; Ge20 4.00 7.10 13.24; Ge22 1.99 8.50 13.25; I83 4.00 6.81 17.40; H84 1.93 9.06 16.47", "the surface after the step": "Ge1 0.01 11.27 15.21; Ge2 3.99 11.28 15.21; Ge4 2.01 4.27 15.21; Ge5 5.98 4.28 15.21; Ge8 3.99 5.68 15.23; Ge10 2.01 9.87 15.23; Ge20 4.00 7.07 13.23; Ge22 2.00 8.48 13.23"}, "run_times": ["relaxations with the learned potential PET-MAD and D3(BJ) (84 atoms): 46 s on 8 vCPUs (Intel Xeon).", "search for the step's paths with the learned potential PET-MAD and D3(BJ) (84 atoms): 1,676 s on 16 vCPUs (AMD EPYC).", "r²SCAN+rVV10 relaxation in our DFT code, with the learned potential PET-MAD choosing the steps, 4 runs (82 to 84 atoms): 84 to 427 s each on 16 vCPUs (AMD EPYC, Intel Xeon).", "r²SCAN+rVV10 single point in our DFT code, with a search for lower electronic states, 7 runs (82 to 84 atoms): 102 to 590 s each on 16 vCPUs (AMD EPYC, Intel Xeon, Intel Xeon 6975P-C).", "r²SCAN+rVV10 search for saddles and their ends in our DFT code, with the learned potential PET-MAD choosing the steps (84 atoms): 3,958 s on 16 vCPUs (Intel Xeon).", "r²SCAN+rVV10 relaxation of a molecule in our DFT code, with the learned potential PET-MAD choosing the steps (2 atoms): 30 s on 8 vCPUs (Intel Xeon).", "r²SCAN+rVV10 single point of a molecule in our DFT code, with a search for lower electronic states (2 atoms): 14 s on 8 vCPUs (AMD EPYC).", "rev-vdW-DF2 single point of a molecule in our DFT code, with a search for lower electronic states (2 atoms): 20 s on 8 vCPUs (Intel Xeon).", "RPBE single point of a molecule in our DFT code, with a search for lower electronic states (2 atoms): 7 s on 8 vCPUs (AMD EPYC).", "HSE06-D3(BJ) single point of a molecule in our DFT code, with a search for lower electronic states (2 atoms): 23 s on 8 vCPUs (Intel Xeon).", "rev-vdW-DF2 single point in our DFT code, with a search for lower electronic states, 2 runs (82 to 84 atoms): 96 to 126 s each on 16 vCPUs (AMD EPYC).", "RPBE single point in our DFT code, with a search for lower electronic states, 2 runs (82 to 84 atoms): 86 to 489 s each on 16 vCPUs (AMD EPYC, Intel Xeon).", "HSE06-D3(BJ) single point in our DFT code, with a search for lower electronic states, 2 runs (82 to 84 atoms): 22 to 23 s each on one H100.", "r²SCAN+rVV10 force constants by finite differences in our DFT code, 2 runs (82 to 84 atoms): 3,625 to 8,748 s each on 16 vCPUs (Intel Xeon).", "r²SCAN+rVV10 force constants by finite differences in our DFT code (2 atoms): 41 s on 8 vCPUs (Intel Xeon)."]}